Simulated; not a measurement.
{"what": "Modifying a surface, as before an etch: added HCl, on a rearranged form of hydroxylated hexagonal La₂O₃(0001), with OH", "coverage": "8 HCl molecules in the cell, which is 6.7 per nm², or 8/9 for each (1×1) cell of the unreconstructed face", "series": "The coverage changes, through 1, 2, 4, 6 and 8 in the cell.", "method": "Plane-wave PAW DFT in our DFT code, with a smooth cutoff centred on 570 eV, a Γ-centred 2×2 mesh, a dipole correction, and Gaussian smearing of 0.02 eV, extrapolated to zero. Slabs and gases were relaxed in r²SCAN+rVV10. RPBE, rev-vdW-DF2 and HSE06 are single points on the r²SCAN+rVV10 structures and lattice, and of those only rev-vdW-DF2 has dispersion. The cell keeps the untreated lattice, so a modified layer can be strained. Energies have no zero-point, thermal or spin–orbit terms, and none is a barrier. Each slab's energy had a search for lower electronic states, spin-polarised ones included (a lighter one in HSE06). Each gas is the lowest of a few shapes, in each functional's own lowest spin, which needn't be the measured ground state.", "starting_surface": "La₃₆H₁₂O₆₀, over 120.3 Å². The slab was cut from the bulk crystal, with 2 layers of five planes, of which the lowest is held. Water was split on it, at places that were sought with the learned potential PET-MAD and ranked in r²SCAN+rVV10. Its top layer is an oxyhydroxide, with one OH in twelve buried. Its back is bare and relaxed. The ending has many forms. This is the lowest that a search found in this cell, and an adsorbate may bring about a lower one. All that, and any count in its name, describes the surface as it was first made. A further search with nothing added, on learned potentials and then in DFT, found a rearranged form, which is the start here. Its energy against the first, in eV a cell, is -0.18 in r²SCAN+rVV10, +0.01 in RPBE and -0.14 in rev-vdW-DF2. Back bonds broken: none. New ones: none. A real surface needn't have this form.", "search": "Basin hopping with short anneals, on the learned potentials PET-MAD-XS and PET-MAD-S (1.6), which have no spin, tried 16,489 structures, with the added atoms on the surface, in its bonds and beneath it. From the lowest, 200 more were tried on another learned potential. The lowest from a search that began on the surface as it was first made was a start and a candidate too. The lowest structures at a neighbouring coverage (after a further search) and with other added elements were also tried here, first on a learned potential. The structure shown was missed by this coverage's own search, and found by a further search from a neighbouring coverage's lowest. The surface's own atoms could move, but none was added or lost. A structure didn't count if a molecule had come off (but for a hydride that hydrogen bonds hold), if two like added atoms had bonded, if one lay among the held atoms, or if it stood over 6 Å above the starting top. DFT calculated 24 of them and relaxed 20, with PET-MAD-S choosing the optimiser's steps. The lowest in this cell needn't be the real surface's form, nor one that it can reach.", "known_errors": "This surface's values haven't been checked against measurements. On elemental metals, r²SCAN+rVV10 overbound 14 measured adatoms by a mean 12% of their bonds (0.41 eV), and RPBE erred by 5%. Against nine measured enthalpies of reactions among main-group gases, the bare electronic energies were off by a mean 2% (0.16 eV) in r²SCAN+rVV10, 8% in RPBE, 5% in rev-vdW-DF2 and 2% in HSE06. Against four of tungsten's fluorides, which also lack spin–orbit coupling, r²SCAN+rVV10 overbound by a mean 7% (0.9 eV). Removal energies haven't been checked against measurements, and aren't etch rates. They can jump by several eV between coverages, with how well the hole heals. Of about 1,600 whose remaining atoms another calculation also reached, a fifth were over 10% lower with the rest in its lowest known form. RPBE's removal energies can be far below the others'. In one test each on Si, TiN and HfO₂, relaxing the slabs in RPBE at its own volume raised them by 1, 5 and 19% (up to 0.65 eV), which closed under a fifth of that difference. A second search, twice as hard and from another seed, ended over 0.05 eV a cell above or below the first in 3 of 78 plain overlayers, and in 33 of 76 rebuilt layers. Those 33 differed by a median 3% of the mean reaction energy (0.04 eV), and four by over 10%. On the same structures and one k-point, VASP differed from our DFT code by a mean 0.7% in both 173 reaction energies (0.01 eV) and 100 removal energies (0.03 eV). Lower structures can still have been missed. A rebuilt layer's shift of levels depends on the structure that its search ended in, which all the methods share. In 76 such layers a second search moved it by a mean 22% (0.24 eV) in r²SCAN+rVV10, and by up to 2 eV, with a change of sign. It moved 78 plain overlayers' shifts by a mean 4%, and seven of those by 0.05 to 0.5 eV.", "lowest_structure_in_r²SCAN+rVV10": "Back bonds broken in the cell: 28 (7 of them to the starting surface's bridging OH, NHₓ or F). Added atoms that lie beneath a neighbour, other than H on N, O or a halogen: 0. Atoms other than H, N, O, S and halogens that lie over 1.2 Å from the starting places that they best match: 9 La (up to 3.5 Å; 6 lifted by over 1.5 Å, and at most 2.8). With so many moved, another matching of the atoms could give far fewer broken and new bonds. Still whole: 0 of the 8 HCl. New bonds among the surface's own atoms: 16 La–O. New bonds to the starting surface's terminal groups aren't counted, though those can take part.", "reaction_energies_eV (negative is downhill)": [{"reaction": "HCl(g) → HCl(surface, split or whole)", "mean_from_the_starting_surface": {"r²SCAN+rVV10": -2.09, "RPBE": -1.53, "rev-vdW-DF2": -1.88, "HSE06": -1.92}, "methods_on_its_sign": "they agree", "mean_from_6_to_8_in_the_cell": {"r²SCAN+rVV10": -1.72, "RPBE": -0.98, "rev-vdW-DF2": -1.52, "HSE06": -1.47}}], "taking_off_an_atom": {"about": "The energy to take one atom of the surface into the gas, alone or with ligands from within 5 Å. PET-MAD-S ranked up to 12 unlike atoms that have enough within that reach, mostly with only their own and the nearest others, and DFT relaxed what the easiest of those left behind. That had no further search, so each value is an upper bound on its reaction's energy in this cell. A lone atom was taken from a modified site. Bonds and moves are net changes, since a like atom can drop into the hole. Only these products were tried.", "from_this_surface": [{"leaves_as": "LaCl₃(g)", "its_unpaired_electrons_in_r²SCAN+rVV10": 0, "energy_eV": {"r²SCAN+rVV10": 5.78, "RPBE": 3.02, "rev-vdW-DF2": 5.26, "HSE06": 4.5}, "methods_on_the_sign": "they agree", "bonds_cut": {"La–O": 5, "La–Cl": 5}, "net_bonds_gained_by_the_rest": {"La–O": 1}, "its_ligands": "It had 3 of its 3 ligands already.", "atoms_tried": 9, "largest_move_of_the_rest_Å": 1.55}, {"leaves_as": "H₂O(g)", "its_unpaired_electrons_in_r²SCAN+rVV10": 0, "energy_eV": {"r²SCAN+rVV10": 1.83, "RPBE": 1.2, "rev-vdW-DF2": 1.65, "HSE06": 1.62}, "methods_on_the_sign": "they agree", "bonds_cut": {"La–O": 3, "O–H": 1}, "net_bonds_gained_by_the_rest": {"La–O": 1}, "its_ligands": "It had 1 of its 2 ligands, and took 1 from other atoms.", "atoms_tried": 12, "largest_move_of_the_rest_Å": 2.41}]}, "the_modified_layer": {"about": "All in r²SCAN+rVV10, as means over each group. For the surface's own atoms, two numbers are the values before and after the modification. Bonds are judged by distance. A back bond joins two of the starting surface's atoms, other than H and terminal groups, and counts as broken once it's 25% longer or another atom has gone into it. ICOHP (more negative for a stronger covalent bond, and not a bond energy) and the bond order ICOBI come from our DFT code's own, still provisional projection, and compare only between bonds of the same elements. Bader's charges are left out where their basins are in doubt. Löwdin's depend on the projection, and show only trends. An H on an anion can lie near enough to La to count as bonded to it, here and in the removals, which is only a contact.", "added_atoms": [{"atoms": "7 Cl, bonded to 3 La", "height_over_those_Å": 1.67, "Bader_charge_e": -0.75, "Löwdin_charge_e": -0.34, "Cl–La": {"length_Å": 3.009, "range_Å": [2.87, 3.25], "ICOHP_eV": -2.16, "ICOBI": 0.33}}, {"atoms": "1 Cl, bonded to 2 La", "height_over_those_Å": 2.06, "Bader_charge_e": -0.76, "Löwdin_charge_e": -0.42, "Cl–La": {"length_Å": 2.947, "range_Å": [2.89, 3.0], "ICOHP_eV": -2.61, "ICOBI": 0.43}}, {"atoms": "8 H, bonded to 1 O", "height_over_those_Å": -0.2, "Bader_charge_e": 0.57, "Löwdin_charge_e": 0.35, "H–O": {"length_Å": 0.976, "ICOHP_eV": -9.61, "ICOBI": 0.77}}], "lowest_and_highest_added_atom_over_the_starting_top_Å": [-3.74, 2.32], "mean_distance_to_the_nearest_like_added_atom_Å": {"H": 2.44, "Cl": 3.71}, "the_surface's_atoms": [{"atoms": "5 La, bonded to 1 Cl of the added atoms", "rise_Å": 0.1, "Bader_charge_e": [2.11, 2.13], "change_of_Löwdin_charge_e": -0.01, "back_bonds_an_atom": {"before": 6.4, "kept": 4.8, "broken": 1.6, "new": {"O": 1.2}}, "kept_back_bonds": {"to": "O", "length_Å": [2.496, 2.436], "ICOHP_eV": [-3.26, -3.6], "ICOBI": [0.454, 0.507]}}, {"atoms": "1 lifted La, bonded to 1 Cl of the added atoms", "rise_Å": 1.68, "Bader_charge_e": [2.14, 2.23], "change_of_Löwdin_charge_e": 0.08, "back_bonds_an_atom": {"before": 8.0, "kept": 6.0, "broken": 2.0, "new": {"O": 2.0}}, "kept_back_bonds": {"to": "O", "length_Å": [2.548, 2.644], "ICOHP_eV": [-2.86, -2.57], "ICOBI": [0.399, 0.339]}}, {"atoms": "1 La, bonded to 2 Cl of the added atoms", "rise_Å": 0.55, "Bader_charge_e": [2.13, 2.17], "change_of_Löwdin_charge_e": 0.01, "back_bonds_an_atom": {"before": 7.0, "kept": 4.0, "broken": 3.0, "new": {"O": 1.0}}, "kept_back_bonds": {"to": "O", "length_Å": [2.557, 2.434], "ICOHP_eV": [-2.9, -3.75], "ICOBI": [0.399, 0.538]}}, {"atoms": "1 lifted La, bonded to 2 Cl of the added atoms", "rise_Å": 1.52, "Bader_charge_e": [2.12, 2.23], "change_of_Löwdin_charge_e": 0.05, "back_bonds_an_atom": {"before": 6.0, "kept": 4.0, "broken": 2.0, "new": {"O": 2.0}}, "kept_back_bonds": {"to": "O", "length_Å": [2.444, 2.505], "ICOHP_eV": [-3.53, -2.93], "ICOBI": [0.499, 0.395]}}, {"atoms": "3 lifted La, bonded to 3 Cl of the added atoms", "rise_Å": 2.04, "Bader_charge_e": [2.15, 2.19], "change_of_Löwdin_charge_e": -0.01, "back_bonds_an_atom": {"before": 6.7, "kept": 4.0, "broken": 2.7, "new": {"O": 1.0}}, "kept_back_bonds": {"to": "O", "length_Å": [2.523, 2.5], "ICOHP_eV": [-3.07, -3.0], "ICOBI": [0.42, 0.419]}}, {"atoms": "1 lifted La, bonded to 4 Cl of the added atoms", "rise_Å": 2.76, "Bader_charge_e": [2.17, 2.19], "change_of_Löwdin_charge_e": -0.01, "back_bonds_an_atom": {"before": 6.0, "kept": 3.0, "broken": 3.0, "new": {"O": 1.0}}, "kept_back_bonds": {"to": "O", "length_Å": [2.48, 2.505], "ICOHP_eV": [-3.36, -2.9], "ICOBI": [0.455, 0.414]}}, {"atoms": "6 O, bonded to 1 H of the added atoms", "rise_Å": 0.05, "Bader_charge_e": [-1.38, -1.34], "change_of_Löwdin_charge_e": -0.06, "back_bonds_an_atom": {"before": 3.8, "kept": 2.2, "broken": 1.7, "new": {"La": 0.7}}, "kept_back_bonds": {"to": "La", "length_Å": [2.533, 2.648], "ICOHP_eV": [-3.15, -2.33], "ICOBI": [0.454, 0.314]}}, {"atoms": "2 lifted O, bonded to 1 H of the added atoms", "rise_Å": 1.88, "Bader_charge_e": [-1.36, -1.31], "change_of_Löwdin_charge_e": -0.09, "back_bonds_an_atom": {"before": 4.0, "kept": 2.0, "broken": 2.0, "new": {"La": 1.0}}, "kept_back_bonds": {"to": "La", "length_Å": [2.364, 2.49], "ICOHP_eV": [-4.01, -3.04], "ICOBI": [0.551, 0.422]}}], "broken_back_bonds_in_the_cell": 28}, "levels_eV": {"about": "The edges are the highest filled and lowest empty levels on the mesh, from the vacuum over the top face. The whole slab's are often states of its untreated back, so the upper half's take only levels with a third or more of their weight above about the starting slab's middle, and can jump by 1 eV or more as a level crosses that share. They are a thin slab's, which may be surface states, and aren't the bulk's ionisation energy or electron affinity.", "edges": {"r²SCAN+rVV10": {"before": {"whole_slab": [-4.64, -0.8], "upper_half": [-4.64, -0.8]}, "after": {"whole_slab": [-6.82, -2.54], "upper_half": [-7.33, -2.54]}}, "HSE06": {"before": {"whole_slab": [-5.26, -0.8], "upper_half": [-5.26, -0.8]}, "after": {"whole_slab": [-7.43, -2.02], "upper_half": [-7.9, -1.99]}}}, "rise_of_the_vacuum_level_over_the_held_atoms'_potential": {"r²SCAN+rVV10": 2.05, "RPBE": 2.02, "rev-vdW-DF2": 2.01, "HSE06": 2.03}}, "other_structures": {"others_that_r²SCAN+rVV10_relaxed_to_within_0.01_to_0.2_eV_a_cell": 2, "some_with_other_sites_or_bonds (which needn't be the next lowest)": [{"r²SCAN+rVV10_energy_above_this_one_eV_a_cell": 0.83, "added_atoms": "8 H bonded to 1 O; 5 Cl bonded to 3 La; 2 Cl bonded to 2 La; 1 Cl bonded to 1 La. Broken bonds of the surface's own: 22. New ones: 9."}, {"r²SCAN+rVV10_energy_above_this_one_eV_a_cell": 1.14, "added_atoms": "8 H bonded to 1 O; 4 Cl bonded to 2 La; 4 Cl bonded to 3 La. Broken bonds of the surface's own: 17. New ones: 4."}]}, "structure": {"about": "Relaxed in r²SCAN+rVV10, in Cartesian Å, and without its 45 deepest atoms.", "cell": [[11.786, 0.0, 0.0], [-5.893, 10.207, 0.0], [0.0, 0.0, 32.0]], "added": ["Cl -0.67 8.82 16.60", "Cl 2.10 5.39 15.92", "Cl 3.76 2.53 15.76", "Cl -0.88 3.77 15.09", "Cl -3.20 7.44 15.07", "Cl 5.95 5.56 14.80", "Cl 4.44 9.52 14.74", "H -0.82 8.46 12.34", "H 1.61 7.76 11.86", "H 3.57 4.42 11.79", "H 6.99 4.14 11.17", "H 6.85 0.90 11.10", "H 4.68 0.33 10.85", "H 3.37 7.21 10.70", "H 2.08 9.43 10.64", "Cl 0.00 6.87 10.54"], "others": ["H 1.91 8.20 15.71", "H 5.92 0.99 15.60", "H 0.73 0.64 15.10", "H 8.50 2.62 14.86", "O 1.75 8.09 14.77", "La -0.32 6.68 14.69", "O 5.86 0.91 14.64", "La -2.27 10.08 14.40", "O 1.35 0.83 14.39", "O 8.14 2.39 14.00", "La 1.74 3.25 13.77", "La 3.56 6.77 13.69", "La 1.81 10.16 13.47", "La 5.72 3.06 13.40", "O -0.51 8.68 13.23", "O 1.26 5.68 13.11", "O 3.56 1.75 12.81", "O -1.77 5.82 12.75", "O 3.83 4.55 12.72", "La 7.70 6.74 12.31", "La 9.77 3.31 12.27", "O -3.47 9.19 12.26", "O 5.43 7.72 12.25", "La 0.09 0.10 12.23", "H 0.99 5.71 12.19", "O 0.29 2.51 12.16", "O 7.37 4.33 12.05", "O 9.53 0.85 12.00", "H -1.24 6.13 12.00", "O 2.47 8.21 11.99", "H 3.46 1.46 11.89", "O 6.34 1.30 11.84", "H -2.91 9.52 11.53", "H 5.09 7.49 11.36", "H 9.16 0.66 11.12", "H 1.54 3.21 10.84", "H 5.92 2.64 10.64", "O 4.00 0.08 10.20", "O 2.09 3.49 10.08", "O 7.81 6.76 10.08", "O 5.86 3.40 10.02", "O 3.96 6.81 10.02", "O 1.96 10.17 10.02", "O 9.73 3.41 10.00", "O -5.87 10.17 9.99", "La -0.03 2.26 8.78", "La -3.96 9.05 8.76", "La 5.90 5.68 8.72", "La -2.07 5.61 8.70", "La 3.89 2.28 8.68", "La 7.90 2.29 8.67", "La 3.99 9.08 8.66", "La 2.01 5.63 8.64", "La -0.02 9.13 8.60", "O -0.01 4.57 8.06", "O -1.95 7.93 8.05", "O 1.97 1.13 8.04", "O 1.94 7.93 8.03", "O 5.89 1.15 8.01", "O 9.82 1.13 8.00", "O 3.94 4.54 8.00", "O 5.91 7.92 8.00", "O 7.81 4.52 7.98"]}, "run_times": ["r²SCAN+rVV10 relaxation of the starting surface in our DFT code, with other functionals' single points, 2 runs (108 atoms): 783 to 1,994 s each on 16 vCPUs (AMD EPYC, Intel Xeon).", "r²SCAN+rVV10 relaxations of a gas in our DFT code, with other functionals' single points, 3 runs (2 to 4 atoms): 187 to 800 s each on 8 vCPUs (AMD EPYC, Intel Xeon).", "relaxations with the treatment undone, on the learned potential PET-MAD-S (1.6): 30 s on 16 vCPUs (Intel Xeon 6975P-C).", "HSE06 single points in our DFT code, from r²SCAN+rVV10's states (108 atoms): 1,208 s on 32 vCPUs (Intel Xeon).", "basin hopping on the learned potentials PET-MAD-XS and PET-MAD-S (1.6), 5 runs (124 atoms): 3,887 to 6,562 s each on 16 vCPUs (AMD EPYC, Intel Xeon).", "random changes to structures, with no calculation: 9 s on 4 vCPUs (AMD EPYC).", "relaxations with a learned potential, and not DFT, 5 runs (124 atoms): 2 to 30 s each on one shared H100.", "r²SCAN+rVV10 relaxations of a coverage's candidates in our DFT code, with other functionals' single points, 2 runs (124 atoms): 2,202 to 9,209 s each on 16 vCPUs (AMD EPYC 9755, Intel Xeon 6975P-C).", "r²SCAN+rVV10 relaxations of the surfaces that products leave behind, in our DFT code, with other functionals' single points (121 atoms): 5,467 s on 16 vCPUs (AMD EPYC 9755).", "HSE06 single points in our DFT code, from r²SCAN+rVV10's states (124 atoms): 116 s on one H100."]}